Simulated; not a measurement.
{"formula": "InGaAl2S6", "space_group": "C2/c", "property": "band gap", "method": {"name": "HSE06, without phonons or spin–orbit coupling, but for the values that name the coupling", "program": "dft", "known_error": "In our tests on 150 semiconductors to which it gave 1 to 4 eV, HSE06 missed the measured gap by 0.3 eV on average, and was up to about 1 eV too narrow in ionic ones."}, "notes": ["Coordinates of k are in the reciprocal axes of the conventional cell."], "structure": {"cell": {"a": 13.056, "b": 11.873, "c": 6.667, "beta": 116.07}, "sites": [["In", "4e", 0, 0.2271, 0.25], ["Ga", "4e", 0, 0.8191, 0.25], ["Al", "8f", 0.2023, 0.428, 0.2238], ["S", "8f", 0.104, 0.0941, 0.593], ["S", "8f", 0.1336, 0.2528, 0.0793], ["S", "8f", 0.1445, 0.4275, 0.4915]], "relaxed_in": "r²SCAN", "starting_structure": "a calculated one from the Alexandria database"}, "values": {"band_gap_eV": 2.44, "gap_type": "indirect", "valence_top_at": "zone-boundary point k = (0, 1, 0)", "conduction_bottom_at": "Γ", "least_direct_gap_eV": 2.61, "least_direct_gap_at": "Γ", "band_gap_with_spin_orbit_eV": 2.44}, "ground_state": {"method": "r²SCAN", "program": "dft", "energy_above_hull_meV_per_atom": 101, "band_gap_eV": 1.84, "magnetic_order": "none"}, "notes_on_the_results": {"notes": ["Spin–orbit coupling doesn't change the gap in r²SCAN on this structure, and so is taken not to change HSE06's."]}, "run_times": {"this_property": ["HSE06 single point with band energies (20 atoms, 24 k-points, bands at 5 k-points): 25 s on 16 vCPUs (AMD EPYC).", "r²SCAN+SOC single point with band energies (20 atoms, 24 k-points, with a search for the band edges over many further k-points): 17 s on 16 vCPUs (AMD EPYC).", "Together these used 11 vCPU-minutes.", "Of these, the runs added for a study of the band edges with spin–orbit coupling (methods run: r²SCAN+SOC) used 4.5 vCPU-minutes.", "A calculation may also rest on runs that weren't added for it."]}}